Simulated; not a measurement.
{"formula": "Np(P2S6)2", "space_group": "I4_1/a", "property": "relaxed structure and formation energy", "method": {"name": "r²SCAN", "program": "dft", "known_error": "On compounds of Pa to Cm in our tests, with or without rVV10, it missed over 50 measured formation enthalpies by 0.07 to 0.08 eV per atom and 147 volumes by 2.2% on average."}, "notes": ["A learned potential took the relaxation's first steps, and DFT finished it. No distortion of lower symmetry was looked for, except any that an order of spins or orbitals brings, so the crystal may be unstable against one.", "The values with spin–orbit coupling rest on a further run, with no atom moved and the spins started along c. All the others leave it out. With Pa to Cm we haven't tested the coupling's effect on the formation energy against measurement, and it can differ much between functionals and between programs.", "The hull is built from a list of measured and predicted phases of these elements, in the same method. Most of those were relaxed by a learned potential and then loosely by DFT, which in a few left the potential's cell as it was.", "In our tests the cohesive energies of Th to Cm missed by up to 1 eV per atom.", "A label such as S1 counts that element's sites, in the structure's order.", "Our list of phases has no other structure of this formula, so none was compared.", "A partly filled 5f shell has several states in r²SCAN, and a calculation can end in one that is up to 0.1 eV per atom above the lowest, with another gap and another ranking of the magnetic orders.", "The moments on neptunium are the spins alone, without the orbital moment, which opposes the spin and is usually as large or larger. The real moments on neptunium, and their order, may be quite different, or they may vanish.", "Neptunium has no stable isotope, so this crystal is radioactive.", "r²SCAN can choose the wrong magnetic order, or give one to a crystal that really has none."], "caution": "Some of these results are doubtful; see the notes after them.", "values": {"formation_energy_eV_per_atom": -0.558, "energy_above_hull_meV_per_atom": 0, "cohesive_energy_eV_per_atom": 3.7, "band_gap_eV": 1.23, "gap_is_direct": false, "least_direct_gap_eV": 1.26, "density_g_per_cm3": 2.9, "volume_Å3_per_atom": 25.14, "magnetic_order": "ferromagnetic", "kind_of_order_is_decided_in_this_method": false, "net_moment_μB_per_formula_unit": 3.0, "formation_energy_with_spin_orbit_eV_per_atom": -0.555, "band_gap_with_spin_orbit_eV": 1.15, "dimensions_of_bonding": 3, "is_polar": false, "nearest_neighbours_Å": {"P–S": 1.99, "Np–S": 2.82}, "neighbours": {"Np": "8 S (4 at 2.82 and 4 at 2.89 Å) [NpS₈ triangular dodecahedron]", "P": "4 S at 1.99 to 2.13 Å", "S1": "2 P at 2.12 and 2.13 Å (87° apart)", "S2": "1 P at 1.99 Å and 1 Np at 2.89 Å", "S3": "1 P at 2.00 Å and 1 Np at 2.82 Å"}, "lowest_mixture_of_other_formulas": [{"formula": "NpP2S7", "space_group": "Fddd", "share_of_atoms": 0.588, "formation_energy_eV_per_atom": -0.789, "structure_is_by_analogy": true}, {"formula": "P4S10", "space_group": "P-1", "share_of_atoms": 0.412, "formation_energy_eV_per_atom": -0.221, "structure_is_from": "the Materials Project"}], "energy_above_that_mixture_meV_per_atom": -3}, "measured": ["Measured at 100 K: a = 12.832 Å and c = 9.817 Å (Jin et al., Inorganic Chemistry, 2011; COD 4326411). The relaxed volume is 5.8% larger. In the measured cell, the relaxed fractional coordinates put every atom within 0.06 Å of its measured place.", "Measured: volume 23.77 Å³/atom (100 K, diffraction)."], "structure": {"origin_choice": 2, "cell": {"a": 13.167, "c": 9.862}, "sites": [["Np", "4a", 0, 0.25, 0.125], ["P", "16f", 0.0063, 0.0662, 0.3807], ["S", "16f", 0.0635, 0.4194, 0.5745], ["S", "16f", 0.0833, 0.3665, 0.9034], ["S", "16f", 0.0919, 0.4282, 0.2267]], "relaxed_in": "r²SCAN", "before_relaxation": {"source": "a measured one from the Crystallography Open Database", "space_group": "I4_1/a", "origin_choice": 2, "cell": {"a": 12.832, "c": 9.817}, "sites": [["Np", "4a", 0, 0.25, 0.125], ["P", "16f", 0.0058, 0.0665, 0.3805], ["S", "16f", 0.0663, 0.418, 0.5733], ["S", "16f", 0.0806, 0.369, 0.9026], ["S", "16f", 0.0948, 0.4308, 0.2256]]}}, "notes_on_the_results": {"notes": ["A run with spin–orbit coupling can settle in several states, so it was started both afresh and from the saved density of a run without the coupling. The start from the density gives the values with the coupling, since it ended 387 meV per Np atom below the fresh start, which had a gap of 0.50 eV. These starts can't rule out a still lower state. Each run that read the density was on the DFT code, and its time includes a repeat of the run that saved it.", "Its volume ends 6% larger than in the measured structure from which it began, which is beyond the usual error.", "Through its 8 S, Np shares edges with 4 P. Through its 4 S, P shares edges with 1 Np and 1 P.", "The formation energy is relative to α-Np, black P (measured enthalpies usually start from red P or else from white P, which lies higher) and orthorhombic S₈.", "The relaxed crystal is itself among the listed phases, one from the Materials Project, and the Materials Project or the COD lists a sample in its space group.", "The magnetic order is undecided, since the lowest states are too close to rank with confidence. The spins lie 7.0 Å or more apart and hardly couple, so they would be paramagnetic at all but the lowest temperatures.", "The band gap is indirect, from a point near k = (0.33, 0.33, 0) to the zone-boundary point k = (0.5, 0, 0.5). Both edges of the gap belong to the majority spin. The least direct gap within one spin lies at a point near k = (0.33, 0.17, 0). r²SCAN puts the filled 5f levels of neptunium too high and the empty ones too low, so the real gap may be much wider than r²SCAN's. Here k is in the reciprocal axes of the conventional cell."]}, "run_times": {"relaxation_and_ground_state": ["The learned potential PET-OMat, first guess at the structure, which DFT may not use (34 atoms): 10 s on 4 vCPUs (AMD EPYC).", "r²SCAN single point, 11 runs: from 16 s (34 atoms, 3×3×3 k-mesh, light settings) to 1.8 min (68 atoms, 12 k-points, spin-polarised, light settings) on 16 vCPUs (AMD EPYC), summing to 10 min.", "r²SCAN relaxation (34 atoms, 3×3×3 k-mesh, spin-polarised, 7 steps): 2.9 min on 16 vCPUs (AMD EPYC).", "r²SCAN single point with band energies, 3 runs (34 atoms, spin-polarised): from 66 s (2×2×2 k-mesh, bands at 11 k-points) to 86 s (45 k-points, bands at 33 k-points) on 16 vCPUs (AMD EPYC), summing to 3.9 min.", "r²SCAN+SOC single point with band energies, 2 runs (34 atoms, 2×2×2 k-mesh): 8.8 min (bands at 11 k-points) and 28 min (with a search for the band edges over many further k-points) on 16 vCPUs (AMD EPYC).", "r²SCAN+SOC single point with band energies (34 atoms, 2×2×2 k-mesh, bands at 11 k-points): 35 min on 4 vCPUs (Intel Xeon).", "Together these used 17 vCPU-hours."]}}